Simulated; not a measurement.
{"formula": "LaIrGa5", "space_group": "P4/mmm", "property": "electric field gradients and quadrupole couplings", "method": {"name": "r²SCAN", "program": "dft", "known_error": "These runs use's own PAW data, which differ from the ground state's."}, "notes": ["The gradients are for atoms at rest. Vzz is the tensor's principal value of largest size. A coupling is the size of eQVzz/h, for the isotope's tabulated quadrupole moment Q (Stone, IAEA, INDC(NDS)-0833, 2021). A site's number counts its element's sites in the structure's order.", "Spin–orbit coupling is left out, which can move the gradients at and beside Ir. In our tests it moved some heavy elements' by next to nothing, and Bi's in Bi₂Se₃ by over half."], "caution": "Some of these results are doubtful; see the notes after them.", "values": {"sites": {"La": {"Vzz_1e21_V_per_m2": -1.1, "asymmetry": 0.0, "isotope": "139La", "quadrupole_coupling_size_MHz": 5.48, "highest_NQR_line_MHz": 1.17}, "Ir": {"Vzz_1e21_V_per_m2": 2.08, "asymmetry": 0.0, "Vzz_axis": "along c", "isotope": "191Ir", "quadrupole_coupling_size_MHz": 41.1, "highest_NQR_line_MHz": 20.5}, "Ga1": {"Vzz_1e21_V_per_m2": 3.95, "asymmetry": 0.0, "isotope": "69Ga", "quadrupole_coupling_size_MHz": 16.3, "highest_NQR_line_MHz": 8.17}, "Ga2": {"Vzz_1e21_V_per_m2": 15.2, "asymmetry": 0.41, "isotope": "69Ga", "quadrupole_coupling_size_MHz": 62.9, "highest_NQR_line_MHz": 32.3}}}, "structure": {"cell": {"a": 4.408, "c": 7.024}, "sites": [["La", "1a", 0, 0, 0], ["Ir", "1b", 0, 0, 0.5], ["Ga", "1c", 0.5, 0.5, 0], ["Ga", "4i", 0, 0.5, 0.3122]], "relaxed_in": "r²SCAN", "starting_structure": "a calculated one from the Alexandria database"}, "ground_state": {"method": "r²SCAN", "program": "dft", "energy_above_hull_meV_per_atom": 64, "magnetic_order": "none"}, "notes_on_the_results": {"notes": ["By Löwdin's projections in the DFT code, Ir's d orbitals hold 8.08 electrons, and dxy + dx²−y² − (dxz + dyz)/2 − dz² is −0.07, with z along the axis of Vzz. These counts move charge from anions to cations, so they compare only between sites with like neighbours, and to about 0.03 electron. A positive imbalance makes Vzz more positive, but uneven p orbitals, which aren't counted, often outweigh it.", "The gradient at Ir is less sure than the known error says.", "At La, Ga1 and Ga2, a coarser mesh of k-points may change the gradient by up to a quarter, or by 0.04 × 10²¹ V/m² where it is small."]}, "run_times": {"this_property": ["r²SCAN single point with electric field gradients (7 atoms, 2,704 k-points): 40 s on 4 vCPUs (Intel Xeon).", "r²SCAN single point with electric field gradients on a coarser k-mesh as a check (7 atoms, 1,400 k-points): 38 s on 4 vCPUs (Intel Xeon).", "r²SCAN single point (7 atoms, 640 k-points): 15 s on 4 vCPUs (AMD EPYC).", "Together these used 6.2 vCPU-minutes."]}}